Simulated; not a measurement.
{"formula": "Na3TcCl7", "space_group": "Cm", "property": "electric field gradients and quadrupole couplings", "method": {"name": "r²SCAN+rVV10", "program": "dft", "known_error": "In our tests on 74 crystals, none a known magnet or with a U, 83 quadrupole couplings lay typically 10% from the measured ones, but small ones can be far off, and in four salts with nearly degenerate d orbitals Fe's Mössbauer splittings were mostly 1.6 to 3 times too large."}, "notes": ["The gradients are for atoms at rest. Vzz is the tensor's principal value of largest size. A coupling is the size of eQVzz/h, for the isotope's tabulated quadrupole moment Q (Stone, IAEA, INDC(NDS)-0833, 2021). A site's number counts its element's sites in the structure's order.", "The gradients are those of the magnetic state, whose order, uneven filling of the orbitals or slight distortion can give a site a gradient or an asymmetry that the structure's symmetry forbids. Where it makes a site's atoms differ, the largest is given. An NQR line leaves out the hyperfine field of that order, which would split it.", "The remaining notes are on the crystal's structure and ground state.", "Without a U, the gap in r²SCAN+rVV10 of a compound with moments on an open d shell can be several times too narrow.", "r²SCAN+rVV10 can choose the wrong magnetic order, or give one to a crystal that really has none."], "caution": "Some of these results are doubtful; see the notes after them.", "values": {"sites": {"Na1": {"Vzz_1e21_V_per_m2": -1.0, "asymmetry": 0.55, "isotope": "23Na", "quadrupole_coupling_size_MHz": 2.51, "highest_NQR_line_MHz": 1.31}, "Na2": {"Vzz_1e21_V_per_m2": 1.25, "asymmetry": 0.89, "isotope": "23Na", "quadrupole_coupling_size_MHz": 3.13, "highest_NQR_line_MHz": 1.76}, "Tc": {"Vzz_1e21_V_per_m2": 2.87, "asymmetry": 0.05, "isotope": "99Tc", "quadrupole_coupling_size_MHz": 8.94, "highest_NQR_line_MHz": 1.49}, "Cl1": {"Vzz_1e21_V_per_m2": -2.06, "asymmetry": 0.32, "Vzz_axis": "at 72° to its shortest bond (to Na)", "isotope": "35Cl", "quadrupole_coupling_size_MHz": 4.07, "highest_NQR_line_MHz": 2.07}, "Cl2": {"Vzz_1e21_V_per_m2": 15.2, "asymmetry": 0.02, "Vzz_axis": "towards a neighbouring Tc", "isotope": "35Cl", "quadrupole_coupling_size_MHz": 30.0, "highest_NQR_line_MHz": 15.0}, "Cl3": {"Vzz_1e21_V_per_m2": 13.4, "asymmetry": 0.12, "Vzz_axis": "towards a neighbouring Tc", "isotope": "35Cl", "quadrupole_coupling_size_MHz": 26.4, "highest_NQR_line_MHz": 13.2}, "Cl4": {"Vzz_1e21_V_per_m2": 14.4, "asymmetry": 0.14, "Vzz_axis": "towards a neighbouring Tc", "isotope": "35Cl", "quadrupole_coupling_size_MHz": 28.5, "highest_NQR_line_MHz": 14.3}, "Cl5": {"Vzz_1e21_V_per_m2": 15.0, "asymmetry": 0.19, "Vzz_axis": "towards a neighbouring Tc", "isotope": "35Cl", "quadrupole_coupling_size_MHz": 29.7, "highest_NQR_line_MHz": 14.9}}}, "structure": {"cell": {"a": 10.66, "b": 8.549, "c": 6.602, "beta": 94.81}, "sites": [["Na", "2a", 0, 0, 0], ["Na", "4b", 0.172, 0.2682, 0.4744], ["Tc", "2a", 0.657, 0, 0.9721], ["Cl", "2a", 0.0748, 0, 0.3899], ["Cl", "2a", 0.5316, 0, 0.2486], ["Cl", "2a", 0.7928, 0, 0.6965], ["Cl", "4b", 0.03, 0.3045, 0.8035], ["Cl", "4b", 0.2884, 0.3042, 0.1246]], "relaxed_in": "r²SCAN+rVV10", "starting_structure": "a calculated one from the Alexandria database"}, "ground_state": {"method": "r²SCAN+rVV10", "program": "dft", "energy_above_hull_meV_per_atom": 79, "magnetic_order": "antiferromagnetic"}, "notes_on_the_results": {"notes": ["By Löwdin's projections, Cl2's p orbital along the axis of Vzz holds 1.64 electrons, and the two across it 1.91 each on average; Cl4's p orbital along the axis of Vzz holds 1.66 electrons, and the two across it 1.92 each on average; Cl5's p orbital along the axis of Vzz holds 1.64 electrons, and the two across it 1.91 each on average. These counts move charge from anions to cations, so they compare only between sites with like neighbours, and to about 0.03 electron. In our tests such counts followed large changes of a gradient, but not always those of about 10%.", "Where the asymmetry is near 1, Vzz's sign and axis say little."]}, "run_times": {"this_property": ["r²SCAN+rVV10 single point with electric field gradients (22 atoms, 72 k-points, spin-polarised): 75 s on 16 vCPUs (Intel Xeon).", "r²SCAN+rVV10 single point (22 atoms, 72 k-points, spin-polarised): 86 s on 16 vCPUs (Intel Xeon).", "Together these used 43 vCPU-minutes."]}}